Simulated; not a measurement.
{"material": "amorphous Ga₀.₇Al₀.₃O₁.₅ on Si", "family": "amorphous insulators on silicon, germanium and other cubic channels", "design": {"channel": "Si", "host": "Ga", "guest": "Al", "share": 0.3, "nitrogen": 0}, "what": "one cell of amorphous Ga₀.₇Al₀.₃O₁.₅", "formula": "Al15Ga35O75", "method": "Quenched from the melt with the learned potential PET-MAD, which also gave the vibrations, and relaxed with its cell in r²SCAN (our DFT code). The gap with vibrations is from one snapshot, so its difference from the gap at rest is noisy. A gap is at Γ. It passes over one filled level for every 20 anions, and up to as many empty ones that are spread over fewer than ten atoms. The optical permittivity is from r²SCAN in VASP.", "check_against_measurements": {"summary": "This method failed its check, against internal photoemission from one group on 12 channels and photoemission from seven groups on silicon. Between channels, a change in the insulator's conduction edge over the channel's valence edge was 0.68 eV off (root mean square), where 0.5 was allowed and predicting no change gives 0.70. A change of insulator was 0.69 eV off for electrons, against 0.64, and 0.87 for holes, against 0.92. Without silica, both were about twice as far off as predicting no change. Against internal photoemission, the conduction edges of insulators other than silica lay 0.5 eV too low on silicon, on average, and 0.5 eV too high on germanium. Barriers for holes were 0.7 eV too high on average, and Al₂O₃'s and HfO₂'s on silicon 0.9 to 2.3 eV too high. Nine of the alloy channels weren't compared, SiGe among them. The channel's gap, which the barrier for electrons subtracts, is unchecked, as are the density, the permittivity and the bonds.", "properties": {}}, "caveats": ["By our own rule, a cell is partly crystallised if its cations' strongest Bragg peak is over half a perfect crystal's. Glassy ones have 0.15 to 0.4 of it, and some lie between.", "The hybrid's gaps of these glasses can miss those of real films by about 2 eV either way. Silica's is 9.9 eV against a measured 8.9 (Afanas'ev and Stesmans, 2000)."], "quench_ps": 14.1, "partly_crystallised": false, "density_g_cm3": 3.903, "optical_permittivity_zz": 2.836, "gap_ev": {"r2scan": 3.125, "hse06": 4.261, "dielectric_dependent_pbe0": 6.028, "dielectric_dependent_pbe0_with_vibrations": 5.735}, "cations": {"Al": {"anions_around": 4.333, "median_bond_angstrom": 1.789}, "Ga": {"anions_around": 4.314, "median_bond_angstrom": 1.87}}, "largest_force_left_ev_angstrom": 0.02, "structure_from_learned_potential": {"lattice_angstrom": [[11.967, 0.0, 0.0], [0.0, 11.967, 0.0], [0.0, 0.0, 11.967]], "sites_fractional": [["O", 0.7132, 0.6034, 0.8574], ["O", 0.2457, 0.6382, 0.4089], ["O", 0.5749, 0.6717, 0.568], ["O", 0.3196, 0.8682, 0.2927], ["Ga", 0.0141, 0.1048, 0.708], ["Ga", 0.6438, 0.954, 0.9661], ["Al", 0.1978, 0.7148, 0.5284], ["Ga", 0.7193, 0.0557, 0.4544], ["O", 0.3005, 0.3077, 0.6808], ["O", 0.9495, 0.7872, 0.3213], ["Ga", 0.4066, 0.6876, 0.0518], ["Ga", 0.1772, 0.2874, 0.7697], ["Ga", 0.2365, 0.8181, 0.9559], ["O", 0.6562, 0.1291, 0.3299], ["O", 0.9055, 0.3815, 0.5519], ["O", 0.2801, 0.6667, 0.9662], ["O", 0.2889, 0.429, 0.2939], ["Al", 0.7959, 0.5397, 0.7622], ["Ga", 0.1673, 0.3382, 0.0525], ["Al", 0.7848, 0.2154, 0.2807], ["O", 0.7655, 0.3947, 0.7443], ["Ga", 0.9686, 0.4941, 0.0563], ["Ga", 0.4679, 0.0188, 0.5809], ["Al", 0.8443, 0.814, 0.4231], ["O", 0.0595, 0.0137, 0.3301], ["Al", 0.3413, 0.4894, 0.1778], ["Ga", 0.6398, 0.3086, 0.7929], ["Ga", 0.5229, 0.2229, 0.4042], ["O", 0.4416, 0.3486, 0.4862], ["O", 0.6776, 0.4882, 0.5052], ["O", 0.529, 0.8945, 0.6917], ["O", 0.3721, 0.6349, 0.1952], ["O", 0.6465, 0.2859, 0.4859], ["Ga", 0.4766, 0.7758, 0.5936], ["O", 0.7939, 0.6817, 0.433], ["Ga", 0.943, 0.7026, 0.6209], ["O", 0.0428, 0.2762, 0.3971], ["O", 0.4408, 0.0967, 0.4455], ["Al", 0.4459, 0.1404, 0.9108], ["Ga", 0.5881, 0.1111, 0.1764], ["O", 0.7489, 0.9175, 0.4172], ["O", 0.0341, 0.5053, 0.3326], ["O", 0.4723, 0.9994, 0.2207], ["Ga", 0.2556, 0.0202, 0.7693], ["Ga", 0.5097, 0.455, 0.9803], ["Ga", 0.9927, 0.1244, 0.4049], ["Ga", 0.3465, 0.9432, 0.1547], ["O", 0.4806, 0.2595, 0.8368], ["Ga", 0.5885, 0.6749, 0.8769], ["O", 0.149, 0.1366, 0.769], ["O", 0.459, 0.7009, 0.7888], ["O", 0.6255, 0.0601, 0.587], ["O", 0.097, 0.8606, 0.938], ["O", 0.08, 0.6485, 0.583], ["O", 0.8787, 0.3701, 0.0181], ["O", 0.8416, 0.1502, 0.4144], ["O", 0.132, 0.7421, 0.2337], ["O", 0.491, 0.1642, 0.0492], ["Ga", 0.0633, 0.9234, 0.5603], ["O", 0.5301, 0.6084, 0.0092], ["Ga", 0.9481, 0.2254, 0.0613], ["Ga", 0.4143, 0.3788, 0.7599], ["Ga", 0.0833, 0.8679, 0.3181], ["O", 0.3705, 0.8365, 0.0483], ["O", 0.808, 0.6294, 0.6444], ["O", 0.8291, 0.3597, 0.3228], ["O", 0.0261, 0.0741, 0.5551], ["Al", 0.5676, 0.399, 0.5487], ["O", 0.9134, 0.5985, 0.1466], ["O", 0.4546, 0.8881, 0.4895], ["O", 0.3651, 0.0647, 0.6775], ["O", 0.6365, 0.3729, 0.9433], ["O", 0.1534, 0.8437, 0.4648], ["O", 0.9241, 0.214, 0.2132], ["Ga", 0.0504, 0.6036, 0.8112], ["O", 0.1853, 0.3707, 0.8966], ["O", 0.9057, 0.2024, 0.7553], ["O", 0.9439, 0.0023, 0.8046], ["Ga", 0.7784, 0.3771, 0.4649], ["Al", 0.8263, 0.1018, 0.8432], ["O", 0.5729, 0.8198, 0.9292], ["O", 0.4553, 0.4139, 0.1185], ["Al", 0.7063, 0.6307, 0.5317], ["O", 0.7382, 0.9722, 0.8437], ["O", 0.983, 0.7398, 0.7724], ["O", 0.0488, 0.383, 0.1458], ["O", 0.9411, 0.5022, 0.7728], ["Ga", 0.3383, 0.6224, 0.7247], ["Ga", 0.9122, 0.3518, 0.7121], ["Al", 0.2287, 0.5237, 0.9292], ["O", 0.219, 0.9972, 0.1041], ["Ga", 0.4304, 0.9635, 0.3621], ["Al", 0.3194, 0.3923, 0.5595], ["Al", 0.0515, 0.3549, 0.5247], ["Al", 0.2124, 0.1173, 0.028], ["O", 0.6976, 0.2401, 0.1595], ["O", 0.2461, 0.4742, 0.0699], ["O", 0.3091, 0.8848, 0.8337], ["Ga", 0.6323, 0.0276, 0.7408], ["Al", 0.9778, 0.3529, 0.2791], ["O", 0.2702, 0.2347, 0.1051], ["O", 0.3916, 0.4754, 0.8795], ["Ga", 0.9927, 0.6487, 0.2609], ["O", 0.6692, 0.0049, 0.0996], ["O", 0.2029, 0.5778, 0.7866], ["O", 0.6936, 0.1662, 0.7901], ["O", 0.9297, 0.841, 0.5505], ["O", 0.1851, 0.4186, 0.5045], ["Al", 0.0279, 0.8784, 0.8138], ["Ga", 0.4148, 0.265, 0.1371], ["O", 0.0715, 0.5562, 0.9575], ["O", 0.0654, 0.3224, 0.6682], ["O", 0.8293, 0.1669, 0.9775], ["Ga", 0.7409, 0.2961, 0.0264], ["O", 0.5554, 0.3915, 0.6929], ["O", 0.0869, 0.1944, 0.0108], ["Ga", 0.1833, 0.4982, 0.3718], ["Ga", 0.2771, 0.7213, 0.2826], ["Ga", 0.4603, 0.8677, 0.8281], ["O", 0.3028, 0.1044, 0.9111], ["O", 0.3206, 0.7314, 0.6128], ["O", 0.5228, 0.0204, 0.8681], ["O", 0.123, 0.9241, 0.7036], ["O", 0.3777, 0.5011, 0.6402], ["O", 0.4862, 0.2249, 0.259]]}, "structure_after_r2scan": {"lattice_angstrom": [[11.876, -0.121, 0.145], [-0.121, 11.87, -0.232], [0.145, -0.232, 12.216]], "sites_fractional": [["O", 0.7048, 0.5976, 0.8528], ["O", 0.2521, 0.6407, 0.4085], ["O", 0.575, 0.6715, 0.5647], ["O", 0.3135, 0.8731, 0.293], ["Ga", 0.0152, 0.1054, 0.709], ["Ga", 0.6417, 0.9573, 0.9582], ["Al", 0.2013, 0.718, 0.5279], ["Ga", 0.7174, 0.0599, 0.4512], ["O", 0.3007, 0.3072, 0.6776], ["O", 0.9542, 0.786, 0.3345], ["Ga", 0.4026, 0.6946, 0.049], ["Ga", 0.1747, 0.2904, 0.7658], ["Ga", 0.2369, 0.8225, 0.9525], ["O", 0.658, 0.1247, 0.3243], ["O", 0.9079, 0.3785, 0.5532], ["O", 0.276, 0.6708, 0.966], ["O", 0.2898, 0.4313, 0.2847], ["Al", 0.7939, 0.5382, 0.7588], ["Ga", 0.1673, 0.3387, 0.0479], ["Al", 0.7859, 0.2139, 0.2778], ["O", 0.7636, 0.3916, 0.7402], ["Ga", 0.9703, 0.4944, 0.0632], ["Ga", 0.4675, 0.0223, 0.5767], ["Al", 0.8461, 0.8121, 0.4341], ["O", 0.0673, 0.0147, 0.335], ["Al", 0.3404, 0.4932, 0.171], ["Ga", 0.6382, 0.3066, 0.7949], ["Ga", 0.5212, 0.2235, 0.4001], ["O", 0.4434, 0.3482, 0.4856], ["O", 0.682, 0.4825, 0.5143], ["O", 0.5291, 0.8939, 0.687], ["O", 0.3719, 0.6405, 0.1892], ["O", 0.6469, 0.2795, 0.4841], ["Ga", 0.4778, 0.7779, 0.5844], ["O", 0.7946, 0.6778, 0.437], ["Ga", 0.947, 0.7008, 0.6269], ["O", 0.0448, 0.2759, 0.3957], ["O", 0.4398, 0.0971, 0.4454], ["Al", 0.4432, 0.1391, 0.9146], ["Ga", 0.5873, 0.111, 0.1734], ["O", 0.7562, 0.9195, 0.4262], ["O", 0.0377, 0.5027, 0.3368], ["O", 0.4726, 0.9993, 0.2222], ["Ga", 0.2561, 0.019, 0.7707], ["Ga", 0.5078, 0.4541, 0.9784], ["Ga", 0.9937, 0.1228, 0.4099], ["Ga", 0.3424, 0.9488, 0.1578], ["O", 0.4755, 0.2598, 0.8433], ["Ga", 0.5822, 0.673, 0.8752], ["O", 0.151, 0.1383, 0.7672], ["O", 0.4561, 0.6989, 0.789], ["O", 0.6244, 0.0622, 0.5845], ["O", 0.1001, 0.8741, 0.9347], ["O", 0.0832, 0.6487, 0.5803], ["O", 0.8782, 0.3699, 0.0232], ["O", 0.8424, 0.153, 0.4118], ["O", 0.1337, 0.7373, 0.2399], ["O", 0.4883, 0.1617, 0.0508], ["Ga", 0.0635, 0.9235, 0.5642], ["O", 0.5246, 0.611, 0.006], ["Ga", 0.9441, 0.2245, 0.0598], ["Ga", 0.4128, 0.3747, 0.7621], ["Ga", 0.0895, 0.8675, 0.3255], ["O", 0.3669, 0.8443, 0.0467], ["O", 0.8082, 0.6291, 0.6468], ["O", 0.8316, 0.3589, 0.3253], ["O", 0.0226, 0.0733, 0.5575], ["Al", 0.5694, 0.3928, 0.5529], ["O", 0.9146, 0.5967, 0.1584], ["O", 0.4569, 0.8878, 0.4836], ["O", 0.3668, 0.0636, 0.6784], ["O", 0.6376, 0.3715, 0.9448], ["O", 0.1577, 0.8461, 0.4686], ["O", 0.9247, 0.212, 0.2093], ["Ga", 0.0485, 0.6044, 0.8187], ["O", 0.1819, 0.3715, 0.8946], ["O", 0.9067, 0.2039, 0.7576], ["O", 0.9441, 0.004, 0.8047], ["Ga", 0.7825, 0.3713, 0.4671], ["Al", 0.8239, 0.1022, 0.8402], ["O", 0.5698, 0.821, 0.9232], ["O", 0.4554, 0.4149, 0.1152], ["Al", 0.7083, 0.6277, 0.5362], ["O", 0.7353, 0.9714, 0.8345], ["O", 0.9856, 0.7397, 0.7764], ["O", 0.0498, 0.3841, 0.1461], ["O", 0.9397, 0.5037, 0.7704], ["Ga", 0.3357, 0.6252, 0.7208], ["Ga", 0.9124, 0.3506, 0.7098], ["Al", 0.2287, 0.5251, 0.9276], ["O", 0.2154, 0.0037, 0.114], ["Ga", 0.4295, 0.9628, 0.3608], ["Al", 0.3218, 0.393, 0.5616], ["Al", 0.0546, 0.3547, 0.5238], ["Al", 0.2087, 0.1154, 0.0309], ["O", 0.6985, 0.2406, 0.1604], ["O", 0.2463, 0.4783, 0.065], ["O", 0.3086, 0.8815, 0.8283], ["Ga", 0.6298, 0.025, 0.7353], ["Al", 0.9815, 0.3511, 0.2797], ["O", 0.2694, 0.2389, 0.1011], ["O", 0.3908, 0.4745, 0.8801], ["Ga", 0.9942, 0.6458, 0.2715], ["O", 0.6668, 0.0049, 0.0919], ["O", 0.2017, 0.5778, 0.7884], ["O", 0.6927, 0.1648, 0.7873], ["O", 0.9295, 0.8379, 0.5599], ["O", 0.1908, 0.4188, 0.5022], ["Al", 0.029, 0.8823, 0.8146], ["Ga", 0.414, 0.2663, 0.141], ["O", 0.0681, 0.5568, 0.9594], ["O", 0.0675, 0.3222, 0.6636], ["O", 0.8246, 0.1665, 0.9744], ["Ga", 0.7376, 0.2962, 0.0281], ["O", 0.5538, 0.3798, 0.6932], ["O", 0.0849, 0.192, 0.0093], ["Ga", 0.1885, 0.4972, 0.3732], ["Ga", 0.2791, 0.7214, 0.2839], ["Ga", 0.4605, 0.8646, 0.8222], ["O", 0.299, 0.098, 0.9136], ["O", 0.3228, 0.7323, 0.6114], ["O", 0.5212, 0.0205, 0.8659], ["O", 0.1244, 0.9242, 0.7032], ["O", 0.3825, 0.5016, 0.6421], ["O", 0.4856, 0.2268, 0.2585]]}, "run_times": ["r²SCAN and HSE06 on the channel's crystal in our DFT code (8 atoms): 26 s on 16 vCPUs (Intel Xeon).", "melt, quench and vibrations of the glass with PET-MAD, 6 runs (125 atoms): 1,262 to 3,240 s each on 4 vCPUs (AMD EPYC, Intel Xeon).", "r²SCAN relaxation of the glass in our DFT code, 6 runs (125 atoms): 113 to 561 s each on 16 vCPUs (AMD EPYC, Intel Xeon).", "levels of the glass in our DFT code, once with HSE06 and twice with dielectric-dependent PBE0, 6 runs (125 atoms): 274 to 1,217 s each on 16 vCPUs (AMD EPYC, Intel Xeon).", "melt and quench of the insulator on the channel with PET-MAD, 10 runs (239 atoms): 563 to 1,585 s each on 16 vCPUs (AMD EPYC, Intel Xeon).", "r²SCAN relaxation of the stack in our DFT code, 10 runs (239 atoms): 117 to 269 s each on 16 vCPUs (AMD EPYC, Intel Xeon)."]}